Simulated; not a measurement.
{"formula": "PbBrCl", "space_group": "Pnma", "property": "lattice thermal conductivity", "of": {"temperature_K": 600}, "method": {"name": "the phonons' Boltzmann equation with three-phonon, four-phonon and isotope scattering, and wave-like tunnelling between branches, on forces from r²SCAN+rVV10", "program": "The DFT code, phono3py 4.13 and FourPhonon 1.3, with our own scripts for the force constants", "known_error": "In our tests near 300 K, some in PBEsol, crystals that were too anharmonic for this method or had imaginary modes came out at 0.3 to 4 times the measured value."}, "notes": ["The crystal is taken as perfectly ordered, and any mixing of its elements on one kind of site, as in a solid solution, would usually lower the conductivity, and greatly if their masses differ widely.", "Wavevectors q are in the reciprocal axes of the conventional cell.", "The vibrations are calculated without spin–orbit coupling, which can shift them with such heavy atoms.", "The remaining notes are on the crystal's structure and ground state.", "Without spin–orbit coupling, the gap in r²SCAN+rVV10 of a halide of Tl or Pb is typically about 10% too narrow.", "With spin–orbit coupling a gap in r²SCAN+rVV10 is usually too narrow, so it needn't be nearer the real one than the gap without."], "caution": "Some of these results are doubtful; see the notes after them.", "structure": {"cell": {"a": 7.755, "b": 4.572, "c": 9.179}, "sites": [["Pb", "4c", 0.247, 0.25, 0.1045], ["Br", "4c", 0.4719, 0.25, 0.8318], ["Cl", "4c", 0.3585, 0.25, 0.4318]], "relaxed_in": "r²SCAN+rVV10", "starting_structure": "a calculated one from the Materials Project"}, "values": {"conductivity_W_per_m_K": null}, "ground_state": {"method": "r²SCAN+rVV10", "program": "dft", "energy_above_hull_meV_per_atom": 0, "magnetic_order": "none"}, "notes_on_the_results": {"notes": ["The conductivity isn't settled, since in displacements as large as thermal motion's at 600 K the cubic forces are 30.8% of the harmonic ones, and we trust force constants of the lattice at rest only up to 30%. The fitted force constants give no imaginary phonon.", "Its phonons' widths are on average 27.5% of their frequencies, counting none as over 100%, where we trust this perturbation theory only up to 8%. Without four-phonon scattering, whose calculated rates are unsure once they are so high, the mean width would be 16.9%. The solution itself came to 0.31 W/(m K), as a mean over directions. That and the figures below may be far off, and count as no values. In our tests, crystals that were too anharmonic mostly came out at 0.4 to 0.9 times their measured conductivities, but CuI at 4 times. The force constants were fitted to the forces in 118 randomly displaced supercells, with Born charges found by perturbation theory with r²SCAN.", "By direction, the solution came to 0.31 W/(m K) along a, 0.36 along b and 0.27 along c.", "The heat capacity is 1.52 MJ/(m³ K). In displacements as large as classical thermal motion's, the cubic forces are 31% of the harmonic ones. The strongest bonds set that figure, which says little of a loosely held atom. Over all the modes, most of which carry little heat, the phonons' widths are on average 27.5% of their frequencies, and would be 16.9% without four-phonon scattering. Four-phonon collisions make 35% of the scattering of those that carry the heat.", "Half of the heat is carried by phonons below 24 cm⁻¹, and nine tenths below 110, in a spectrum that reaches 208. Half is carried by free paths of over 1.2 nm, in modes that hold 1.1% of the heat capacity. Half is carried by phonons that are faster than 1.2 km/s, and half by those that live longer than 1.2 ps. These medians follow whichever modes still carry the heat, so more scattering can raise them.", "By frequency, in steps of 20 cm⁻¹ from zero, the shares of the heat are 41, 21, 14, 7, 4, 3, 1, 3 and 3%, with 2% above 180. By branch, counted from the lowest at each wavevector, the first 6 carry 25, 15, 14, 1, 3 and 4%, and the other 30 together 37%.", "These are the 8 modes with the largest shares of the heat on this mesh of 637 wavevectors, each with its number of equivalent wavevectors, its frequency, speed and lifetime, and their joint share: branch 3 at q = (0, 0, 1/7), ×2, 15 cm⁻¹, 2.8 km/s, 6.5 ps, 3.2%; branch 1 at q = (1/7, 1/13, 1/7), ×8, 13 cm⁻¹, 1.3 km/s, 6.8 ps, 2.6%; branch 1 at q = (1/7, 1/13, 0), ×4, 10 cm⁻¹, 1.3 km/s, 12 ps, 2.6%; branch 3 at q = (1/7, 0, 0), ×2, 17 cm⁻¹, 2.7 km/s, 4.1 ps, 2.5%; branch 3 at q = (0, 1/13, 0), ×2, 15 cm⁻¹, 2.5 km/s, 5.4 ps, 2.4%; branch 1 at q = (0, 1/13, 1/7), ×4, 11 cm⁻¹, 1.4 km/s, 10 ps, 2.4%; branch 1 at q = (1/7, 0, 0), ×2, 8 cm⁻¹, 1.3 km/s, 14 ps, 2.1%; branch 1 at q = (1/7, 0, 1/7), ×4, 13 cm⁻¹, 1.5 km/s, 7.0 ps, 2.1%. The modes nearest Γ also stand for the longer waves that the mesh misses, so their shares, and those of the lowest frequencies, depend on the mesh. The four-phonon rates are sampled at random, so the lifetime and share of a mode that is scattered mostly that way can be far off.", "It would be 19% higher without four-phonon scattering, the same with one isotope of each element, and the same by relaxation times, which treat every collision as resisting the flow. Tunnelling between modes gives 68% of it, or 0.21 W/(m K), which is left out of the shares of the heat above. Our own correction for the longest sound waves, which phono3py's mesh samples poorly, gives 4% of the conductivity. In grains of 100 nm, whose walls scatter every phonon, it is 0.31 W/(m K), or 100% as much. That includes 0.21 W/(m K) of tunnelling, which was calculated again with the walls' scattering added to the modes' widths. Of the heat in those grains, tunnelling aside, half is carried below 26 cm⁻¹ and nine tenths below 113, and the lowest three branches carry 52%. With tunnelling, the conductivity within such a grain is 0.30 W/(m K) along a, 0.36 along b and 0.27 along c. Tunnelling isn't calculated again for the mean values without four-phonon scattering and with one isotope of each element, but is held at 0.21 W/(m K).", "By the fitted force constants, the lowest optical mode at Γ is 27 cm⁻¹, moving the atoms mostly along b, with 95% of its kinetic energy on Pb; and the lowest mode of the waves that double the cell, at q = (0, 0, 1/2), is 22 cm⁻¹, moving the atoms mostly along b, with 85% of its kinetic energy on Pb. Under 40 cm⁻¹ the fit can be off by tens of cm⁻¹, and can hide a weak instability. A mode can be low because its atoms are heavy, so these shares needn't show which atom is held most loosely.", "At 600 K its phonons are strongly damped. Heat then also shifts their frequencies, which is left out, and can change the value by a third or more.", "A separate calculation of its harmonic spectrum, by frozen waves, found no imaginary mode at its own wavevectors.", "The remaining notes are on the crystal's structure and ground state.", "Learned potentials relaxed some other structures of this formula and put them higher, and DFT didn't calculate them, so one may still be lower."]}, "run_times": {"this_property": ["Drawing of randomly displaced supercells: 1 s on 4 vCPUs (AMD EPYC).", "r²SCAN+rVV10 single point, 80 runs: from 5 s (48 atoms, 4 k-points) to 17 s (60 atoms, 6 k-points) on 16 vCPUs (AMD EPYC), summing to 12 min.", "r²SCAN+rVV10 single point, 42 runs: from 11 s (36 atoms, 3 k-points) to 16 s (60 atoms, 1 k-point) on 4 vCPUs (AMD EPYC), summing to 9.7 min.", "r²SCAN DFPT permittivity and Born charges with their ground state (12 atoms, 45 k-points, further k-points of its own for the field's response): 15 s on 16 vCPUs (AMD EPYC).", "phono3py and FourPhonon, phonon Boltzmann transport with three-phonon scattering and randomly sampled four-phonon processes, after a fit of force constants to given forces (12 atoms, 637 three-phonon q-points): 2.8 min on 16 vCPUs (AMD EPYC).", "Together these used 4.7 vCPU-hours."]}}